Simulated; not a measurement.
{"formula": "BeSiAsP", "space_group": "Cc", "property": "point defect", "of": {"defect": "Nb on Si's site"}, "method": {"name": "HSE06 supercell at one k-point, with the atoms held where r²SCAN left them after a search in PBEsol, and corrected for its size", "program": "VASP 6.6.1, with our DFT code for the band gap and the permittivities, and pydefect 0.10.1 for the correction", "known_error": "Twenty donors' levels were 0.13 eV from measured ones on average, but the eight deeper than 0.1 eV were 0.3 off and the worst 1.2."}, "notes": ["Charges from +1 to −3 were calculated, in a supercell of 48 atoms whose images lie 9.8 Å apart. There, at one mean-value k-point, away from Γ, VASP relaxed 16 defect structures with PBEsol, and then, with r²SCAN, the best at each charge that the defect held. A relaxation stops, often at its first step in the second functional, once it is predicted to gain under 4 meV more in the first or 8 meV in the second, and that gain is counted. One that runs out of steps may have up to 50 meV left. The size correction (after Kumagai and Oba) uses a static permittivity of 10.1 to 10.5 by axis.", "Where Nb has a partly filled d or f shell, its levels are less sure, since its structures and spins are r²SCAN's, and a hybrid too can misplace such a shell.", "Each charge's spin was chosen in PBEsol, at a k-point that splits degenerate levels, so a higher one may be the true one. Only the nearest neighbours are listed, so longer bonds may be left out.", "The remaining notes are on the crystal's structure and ground state.", "The gap in r²SCAN is typically 20 to 30% too narrow, by our tests."], "structure": {"cell": {"a": 7.39, "b": 7.39, "c": 6.372, "beta": 125.22}, "sites": [["Be", "4a", 0, 0.133, 0], ["Si", "4a", 0.0134, 0.3807, 0.4999], ["As", "4a", 0.1241, 0.1164, 0.7501], ["P", "4a", 0.1392, 0.3685, 0.2499]], "relaxed_in": "r²SCAN", "starting_structure": "a calculated one from the Open Quantum Materials Database"}, "values": {"host_band_gap_eV": 1.71, "stable_charges": [1, 0, -1], "transition_levels": [{"charges": "+1/0", "above_valence_band_eV": 0.33, "below_conduction_band_eV": 1.38}, {"charges": "0/-1", "above_valence_band_eV": 1.24, "below_conduction_band_eV": 0.47}]}, "ground_state": {"method": "r²SCAN", "program": "our DFT code", "energy_above_hull_meV_per_atom": 4, "magnetic_order": "none"}, "notes_on_the_results": {"notes": ["VASP then ran HSE06 on three of the defect's structures and on the perfect cell, with the atoms held. Those are the states that were stable in r²SCAN or might become so, and the hybrid hasn't tested any other charge. The valence-band top is the perfect cell's highest level, moved by r²SCAN's step from its k-point to the true top, and the gap of 1.7 eV is HSE06's by our DFT code.", "As the Fermi level rises through the gap, the defect's charge goes from +1 to 0, then −1. (+1/0) lies 0.33 eV above the valence-band top and 1.38 eV below the conduction-band bottom. (0/−1) lies 1.24 eV above the valence-band top and 0.47 eV below the conduction-band bottom.", "Counting from the valence-band top, the study from r²SCAN's energies, in the same gap, has (+1/0) at 0.46 eV; (0/−1) at 1.26 eV.", "At a charge of +1, it has 2 P at 2.41 Å and 2 As at 2.49 Å, where Si had 2 P at 2.26 Å and 2 As at 2.35 Å. At a charge of 0, with one unpaired electron and 83% of the atoms' spin on one Nb, it has 2 P at 2.41 Å and 2 As at 2.49 Å, where Si had 2 P at 2.26 Å and 2 As at 2.35 Å. At a charge of −1, with two unpaired electrons and 85% of the atoms' spin on one Nb, it has 2 P at 2.43 Å and 2 As at 2.51 Å, where Si had 2 P at 2.26 Å and 2 As at 2.35 Å."]}, "run_times": {"this_property": ["Our DFT code, r²SCAN single point (8 atoms, 75 k-points): 9 s on 4 vCPUs (AMD EPYC).", "Our DFT code, HSE06 single point with band energies, 2 runs (8 atoms, 5×5×5 k-mesh): 47 s (bands at 1 k-point) and 58 s (bands at 2 k-points) on 16 vCPUs (AMD EPYC).", "Our DFT code, r²SCAN single point with band energies (8 atoms, 128 k-points, bands at 4 k-points): 12 s on 4 vCPUs (AMD EPYC).", "Our DFT code, r²SCAN DFPT Γ-point phonons, permittivity and Born charges with their ground state (8 atoms, 147 k-points, 686-point k-mesh for the density and further k-points of its own for the field's response): 75 s on 16 vCPUs (AMD EPYC).", "pydefect, finite-size charge corrections, 20 runs: 2 to 3 s each on 4 vCPUs, summing to 44 s.", "Its runs, timed or not, include those on the perfect crystal, and the semilocal search for the defect's structures."]}}